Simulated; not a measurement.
{"formula": "La3AgIn3", "space_group": "C2/m", "property": "Bader charges", "method": {"name": "r²SCAN, with Bader's analysis of the density", "program": "our DFT code", "known_error": "In our tests on over 100 crystals, our DFT code's and VASP's mean charges of an element differed by 0.01 e in the median, and by about 0.3 e at most, in perchlorates, where our DFT code's match a calculation with all the electrons."}, "notes": ["Sites are numbered by element in the order of the structure's list, and are given only where an element's atoms differ by 0.05 e or more.", "A Bader charge is not an oxidation state: in a salt it's usually smaller, and in an alloy it also counts how the atoms share the space.", "Our own script averages the atoms' charges, and gives any maximum of the density on a bond between two like atoms of a non-metal or metalloid to those atoms.", "Electrons between the atoms, as in an electride, count as an atom's unless the density has a maximum there."], "structure": {"cell": {"a": 11.621, "b": 4.868, "c": 15.997, "beta": 110.11}, "sites": [["La", "4i", 0.0479, 0, 0.3864], ["La", "4i", 0.0988, 0, 0.9217], ["La", "4i", 0.2386, 0, 0.2301], ["Ag", "4i", 0.252, 0, 0.6078], ["In", "4i", 0.368, 0, 0.4548], ["In", "4i", 0.3863, 0, 0.9234], ["In", "4i", 0.47, 0, 0.767]], "relaxed_in": "r²SCAN", "starting_structure": "a calculated one from the Alexandria database"}, "values": {"mean_charges_e": {"La": 1.36, "Ag": -0.88, "In": -1.07}, "charges_of_unlike_sites_e": {"La1": 1.42, "La2": 1.32, "La3": 1.35, "In1": -0.59, "In2": -1.33, "In3": -1.29}, "mean_basin_volumes_Å3": {"La": 27.0, "Ag": 27.2, "In": 34.7}}, "ground_state": {"method": "r²SCAN", "program": "our DFT code", "energy_above_hull_meV_per_atom": 33, "magnetic_order": "none"}, "run_times": {"this_property": ["Our DFT code, r²SCAN single point with Bader charges (14 atoms, 240 k-points): 28 s on 16 vCPUs (AMD EPYC)."]}}